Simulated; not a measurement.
{"step": "Ga–O + H₂ → Ga–H + H–O", "site": "one of the stack's own Ga–O bonds", "place": "1.8 Å into the β-Ga₂O₃ from interface 1, β-Ga₂O₃(-201) under amorphous Al₂O₃", "stack": "amorphous Al₂O₃ on β-Ga₂O₃(-201)", "series": ["the step X–Y + H₂ → X–H + H–Y (X and Y are the bond's own atoms), at the bonds of one interface in a stack of amorphous Al₂O₃ on β-Ga₂O₃(-201), at interface 1, β-Ga₂O₃(-201) under amorphous Al₂O₃"], "model": "The clean cell has 270 atoms and is 10.6 × 10.6 Å in the plane. It repeats 14 Å of β-Ga₂O₃ and 11 Å of amorphous Al₂O₃, with no vacuum. The periodic stack has 14 Å of β-Ga₂O₃(-201), at its own lattice, and 11 Å of amorphous Al₂O₃, with two abrupt interfaces and no hydrogen. The glass was melted and quenched between the crystal's faces, with springs to keep the crystal whole, on the learned potential NEP89, and then annealed on the learned potential PET-MAD, while a restraint kept the layers from polarising along the normal. This one was chosen from 8 that r²SCAN relaxed, by their energies, gaps, built-in fields and odd coordinations. r²SCAN aged it by keeping whichever of 350 local disturbances lowered it, and relaxed its atoms and its period. It keeps a mean in-plane tension of 4 GPa, the interfaces' own included. It is one model of many possible local structures. The Al₂O₃ has partly ordered, following the crystal, with its O in five planes, so it is no true glass, though its band edges are taken as the glass's.", "method": "Plane-wave PAW DFT in our DFT code, with waves that fade out about a cutoff of 510 eV and end at 561, the one k-point (¼, ¼, ¼) and 0.01 eV of Gaussian smearing. A model of springs sketched routes for this step, with its possible partners and the sides from which they meet. PET-MAD and another learned potential followed those, and proposed 2 routes. The meta-GGA r²SCAN took a single point at each one's top, and relaxed the ends of each, with all atoms free in a fixed lattice. It ran a climbing-image nudged elastic band of five inner images on 2 of them, and the one with about the lowest top is given, with a preference for the named bonds and for low ends. The screened hybrid HSE06 then relaxed that route's ends and band again. The values in the double range-separated hybrid HISS are single points on HSE06's structures. The values in r²SCAN+rVV10 and the GGA RPBE are single points on r²SCAN's structures. The periodic images of each stage's fitted dipole are removed by this study's own model of layered dielectrics. Every functional's start, top and end were solved with a search for lower electronic states. This is one step at one site of one model, and another mechanism can be lower. The energies have no vibrations, tunnelling or temperature.", "known_errors": "Against 10 measured activation energies of H₂'s reaction with dangling bonds and of the H's loss, with zero-point terms, HSE06 was 0.35 eV off on average (16% of their size). That missed our marks, but beat predicting no change between like cases. The others' mean misses were: HISS 0.36 eV (17%), r²SCAN 0.39 eV (18%). At the Si and Ge of a channel, its barriers counted from H₂ in the gas were on average 0.33 eV too low (21%), and its energies to free an H atom 0.48 eV too high (18%). Some of the measured barriers count from H₂ dissolved in the oxide, which could move that first error by 0.1 eV (6%) either way. Those are all in Si, SiGe, SiC or SiO₂, and no other material's, passivant's or step's energy was checked. In 162 cases drawn at random, a wider search from another seed found a top over 0.1 eV lower in r²SCAN for 11, by up to 1.05 eV (65% of its barrier). In 124 cases, VASP's r²SCAN barrier on the same structures differed by 0.01 eV on average (0.9%).", "notes": ["In r²SCAN the program warned that an end may lie above its minimum, which would make the barrier from it too low.", "In r²SCAN another route's start, with the reactants placed otherwise, lies 0.13 eV under this one's, so the barrier from there is that much higher.", "In r²SCAN another route's end, with the products placed otherwise, lies 0.20 eV under this one's, so the barrier from there is that much higher."], "conventions": "The reaction energy is the end's less the start's. Each is this route's own local minimum, with the reactants or the products side by side, and their lowest form can lie well under it. Atoms keep their numbers in the clean stack, but for added ones and the site's own H, which follow those, and z runs across the layers. Each near atom is given in one periodic image, so a bond may cross the cell's edge. An IAO charge is an atom's charge in our DFT code's intrinsic atomic orbitals.", "bonds_in_HSE06": {"broken": ["Ga52–O131", "H271–H272"], "formed": ["Ga52–H271", "O131–H272"]}, "barrier_eV": {"HSE06": 1.15, "HISS": 1.17, "r²SCAN": 1.16, "r²SCAN+rVV10": 1.16, "RPBE": 1.2}, "reverse_barrier_eV": {"HSE06": 0.25, "HISS": 0.27, "r²SCAN": 0.21, "r²SCAN+rVV10": 0.21, "RPBE": 0.18}, "reaction_energy_eV": {"HSE06": 0.91, "HISS": 0.9, "r²SCAN": 0.94, "r²SCAN+rVV10": 0.95, "RPBE": 1.02}, "eV over the neutral site alone and H₂ in the gas": {"start": {"HSE06": 2.2, "HISS": 2.18, "r²SCAN": 2.17, "r²SCAN+rVV10": 2.06, "RPBE": 2.65}, "top": {"HSE06": 3.36, "HISS": 3.35, "r²SCAN": 3.32, "r²SCAN+rVV10": 3.22, "RPBE": 3.85}, "end": {"HSE06": 3.11, "HISS": 3.08, "r²SCAN": 3.11, "r²SCAN+rVV10": 3.01, "RPBE": 3.66}}, "agreement_of_the_functionals": {"spread_of_the_barrier": "0.05 eV, or 4% of HSE06's barrier", "all_give_the_reaction_energy_one_sign": true}, "paths": {"HSE06": {"distance_along_it_angstrom": [0.0, 0.48, 1.15, 1.94, 2.6, 2.98, 3.34], "uncorrected_energy_eV": [0.0, 0.0, 0.23, 0.85, 1.16, 1.01, 0.91], "lengths_angstrom": {"Ga52–O131": [1.97, 1.98, 2.01, 2.42, 2.8, 2.84, 2.96], "Ga52–H271": [3.04, 2.86, 2.57, 2.13, 1.81, 1.63, 1.57], "O131–H272": [2.0, 1.94, 1.7, 1.54, 1.36, 1.08, 1.01], "H271–H272": [0.73, 0.74, 0.73, 0.75, 0.82, 1.0, 1.09]}}, "r²SCAN": {"distance_along_it_angstrom": [0.0, 0.42, 0.59, 1.31, 1.9, 2.69, 3.38], "uncorrected_energy_eV": [0.0, -0.01, -0.01, 0.24, 0.71, 1.16, 0.95], "lengths_angstrom": {"Ga52–O131": [1.98, 1.98, 1.98, 2.02, 2.33, 2.8, 2.97], "Ga52–H271": [3.03, 2.89, 2.83, 2.53, 2.21, 1.82, 1.56], "O131–H272": [2.01, 1.96, 1.97, 1.69, 1.55, 1.36, 1.03], "H271–H272": [0.73, 0.74, 0.74, 0.73, 0.75, 0.82, 1.06]}}}, "hydrogen's_vibrations_in_r²SCAN": {"moving_atoms_with_all_others_held": ["H271", "H272"], "harmonic_modes_per_cm": {"start": [350, 726, 849, 906, 1152, 4509], "top": ["97i", 708, 1031, 1200, 1432, 3125], "end": [714, 844, 1166, 1532, 2064, 2471], "H₂ in the gas": [4437]}, "zero_point_energy_to_add_eV": {"barrier": {"H": -0.062, "D": -0.044}, "top_over_H₂_in_the_gas": {"H": 0.19, "D": 0.13}, "reverse_barrier": {"H": -0.08, "D": -0.057}, "reaction_energy": {"H": 0.019, "D": 0.013}}}, "rates": {"about": "Estimates as (kT/h) exp(−barrier/kT), with any zero-point term above, and with no entropy or tunnelling. They are for atoms that already lie as at that end, so the supply of a reactant isn't in them. A barrier under 0.15 eV has none, nor has a path with no top between its ends, or an end that is held or that lies over a dip. The isotope ratio is from the harmonic partition functions of the modes above. An error of 0.1 eV is a factor of 18 at 125 °C, and of 6 at 400 °C.", "forward at 125 °C": {"log10_per_second": {"HSE06": -0.9, "HISS": -1.1, "r²SCAN": -1.0, "r²SCAN+rVV10": -1.0, "RPBE": -1.5}, "spread_in_decades": 0.6, "rate_over_that_with_D_for_every_moving_H": 2.2}, "forward at 400 °C": {"log10_per_second": {"HSE06": 5.0, "HISS": 4.9, "r²SCAN": 4.9, "r²SCAN+rVV10": 4.9, "RPBE": 4.6}, "spread_in_decades": 0.4, "rate_over_that_with_D_for_every_moving_H": 1.9}, "reverse at 125 °C": {"log10_per_second": {"HSE06": 10.8, "HISS": 10.5}, "spread_in_decades": 0.3, "rate_over_that_with_D_for_every_moving_H": 2.0}, "reverse at 400 °C": {"log10_per_second": {"HSE06": 11.9, "HISS": 11.7}, "spread_in_decades": 0.2, "rate_over_that_with_D_for_every_moving_H": 1.6}}, "electrons_in_HSE06": {"gap of β-Ga₂O₃, eV": 4.19, "start": {"iao_charges": {"H271": 0.06, "H272": 0.06, "Ga52": 1.11, "O131": -0.78}}, "top": {"iao_charges": {"H271": -0.06, "H272": 0.15, "Ga52": 1.1, "O131": -0.82}, "localised orbitals over the valence edge of β-Ga₂O₃": [{"eV": 1.28, "spin": "both", "filling": 1.0, "largest_shares": {"O131": 0.35, "H271": 0.17, "O136": 0.11, "H272": 0.08}}]}, "end": {"iao_charges": {"H271": -0.17, "H272": 0.31, "Ga52": 0.98, "O131": -0.73}, "localised orbitals over the valence edge of β-Ga₂O₃": [{"eV": 1.26, "spin": "both", "filling": 1.0, "largest_shares": {"H271": 0.29, "O136": 0.15, "O131": 0.13, "O125": 0.11}}]}}, "ends_in_HSE06": {"start": [{"atom": "H271", "bonds_angstrom": {"H272": 0.733}}, {"atom": "H272", "bonds_angstrom": {"H271": 0.733}}, {"atom": "Ga52", "bonds_angstrom": {"O92": 1.947, "O136": 1.95, "O131": 1.972, "O111": 2.043, "O125": 2.053, "O120": 2.067}}, {"atom": "O131", "bonds_angstrom": {"Ga58": 1.853, "Ga53": 1.904, "Ga52": 1.972}, "bond_angles_degrees": [104.1, 123.0, 124.1]}], "end": [{"atom": "H271", "bonds_angstrom": {"Ga52": 1.567}}, {"atom": "H272", "bonds_angstrom": {"O131": 1.009}}, {"atom": "Ga52", "bonds_angstrom": {"H271": 1.567, "O92": 1.931, "O120": 1.934, "O136": 1.985, "O111": 2.106, "O125": 2.205}}, {"atom": "O131", "bonds_angstrom": {"H272": 1.009, "Ga58": 1.85, "Ga53": 1.899}, "bond_angles_degrees": [97.2, 103.5, 147.5]}]}, "near_atoms_in_HSE06_angstrom": {"start": {"H272": [0.33, 1.02, 0.59], "H271": [0.09, 1.28, 1.23], "O131": [-0.68, -0.32, -0.52], "Ga52": [0.94, 0.24, -1.49], "Ga58": [-1.8, 0.88, 0.33], "O125": [2.14, -0.95, -0.33], "O221": [1.12, 0.14, 2.4], "O136": [1.57, 1.86, -0.61], "Ga53": [-1.27, -1.87, -1.45], "O150": [-1.32, 2.54, -0.31], "Al161": [2.21, -0.96, 1.51], "O111": [0.53, -1.5, -2.48], "Al165": [-0.54, -0.37, 2.87], "O209": [-1.63, 0.94, 2.21], "O92": [-0.1, 1.29, -2.76], "Ga57": [0.38, 3.0, 0.24], "O121": [-0.03, -3.09, -0.4], "O201": [-1.27, -1.89, 2.11], "O93": [-2.29, -0.82, -2.73], "O148": [-3.5, 0.45, -0.17], "O266": [0.29, 3.12, 2.11], "O120": [2.72, 0.57, -2.5], "O132": [-2.84, -2.43, -0.48], "Al193": [1.54, 1.89, 3.38], "Ga59": [-3.99, -1.25, 0.33], "Al194": [-1.39, 2.65, 3.04]}, "top, those over 0.1 Å from the start": {"H272": [0.0, 0.0, 0.0], "H271": [0.62, 0.49, 0.2], "O131": [-1.21, -0.58, -0.24], "Ga52": [1.12, 0.3, -1.53], "Ga58": [-2.0, 0.9, 0.42], "O125": [2.23, -0.99, -0.36], "O221": [1.09, 0.22, 2.26], "O136": [1.65, 1.93, -0.59], "Ga53": [-1.37, -1.95, -1.42], "O150": [-1.29, 2.45, -0.28], "O111": [0.51, -1.44, -2.4], "O148": [-3.69, 0.47, -0.11], "O132": [-2.93, -2.56, -0.48]}, "end, those over 0.1 Å from the start": {"H272": [-0.37, -0.36, -0.11], "H271": [0.5, 0.3, -0.07], "O131": [-1.34, -0.63, -0.14], "Ga52": [1.1, 0.35, -1.52], "Ga58": [-2.05, 0.96, 0.47], "O125": [2.31, -1.07, -0.35], "O221": [1.07, 0.22, 2.21], "O136": [1.7, 1.97, -0.54], "Ga53": [-1.36, -1.99, -1.47], "O150": [-1.28, 2.43, -0.29], "O111": [0.48, -1.46, -2.4], "O148": [-3.69, 0.47, -0.11], "O132": [-2.92, -2.57, -0.51]}}, "other_routes_in_r²SCAN": ["Its top lies 1.02 eV over the given one's."], "run_times": ["r²SCAN relaxation in our DFT code (270 atoms): 60 s on 16 vCPUs (AMD EPYC).", "r²SCAN single point with a search for lower states in our DFT code, 4 runs (270 to 272 atoms): 108 to 313 s each on 16 vCPUs (AMD EPYC, AMD EPYC 9755, Intel Xeon).", "sketches of the reaction's routes from a model of springs: 3 s on 2 vCPUs (Intel Xeon).", "searches for saddles and their ends with a learned potential, and not DFT (272 atoms): 31 s on one shared H100.", "r²SCAN single point in our DFT code, 2 runs (272 atoms): 65 to 153 s each on 16 vCPUs (Intel Xeon, Intel Xeon 6975P-C).", "r²SCAN relaxation of a reaction's end in our DFT code, 4 runs (272 atoms): 141 to 386 s each on 16 vCPUs (AMD EPYC 9755, Intel Xeon, Intel Xeon 6975P-C).", "search of the reaction's routes with the learned potential PET-MAD (272 atoms): 628 s on 16 vCPUs (AMD EPYC).", "r²SCAN elastic band in our DFT code, 2 runs (272 atoms): 1,412 to 5,999 s each on 16 vCPUs (AMD EPYC 9755, Intel Xeon).", "HSE06 relaxation in our DFT code (270 atoms): 278 s on 16 vCPUs (AMD EPYC).", "HSE06 single point with a search for lower states in our DFT code, 4 runs (270 to 272 atoms): 558 to 1,246 s each on 32 vCPUs (AMD EPYC, Intel Xeon).", "HSE06 relaxation of a reaction's end in our DFT code (272 atoms): 265 s on 16 vCPUs (Intel Xeon).", "HSE06 relaxation of a reaction's end in our DFT code (272 atoms): 16 s on one H100.", "HSE06 elastic band in our DFT code (272 atoms): 87 s on one H100.", "HISS single point with a search for lower states in our DFT code, 4 runs (270 to 272 atoms): 734 to 1,444 s each on 32 vCPUs (AMD EPYC, Intel Xeon).", "RPBE single point with a search for lower states in our DFT code, 4 runs (270 to 272 atoms): 82 to 118 s each on 16 vCPUs (AMD EPYC, Intel Xeon).", "r²SCAN+rVV10 single point with a search for lower states in our DFT code, 4 runs (270 to 272 atoms): 110 to 252 s each on 16 vCPUs (AMD EPYC, Intel Xeon).", "r²SCAN displacements of hydrogen in our DFT code, 3 runs (272 atoms): 455 to 703 s each on 16 vCPUs (Intel Xeon)."]}